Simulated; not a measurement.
{"formula": "CuPuGeTe3", "space_group": "P2_1/m", "property": "Bader charges", "method": {"name": "r²SCAN+rVV10, with Bader's analysis of the density", "program": "our DFT code", "known_error": "In our tests on over 100 crystals, our DFT code's and VASP's mean charges of an element differed by 0.01 e in the median, and by about 0.3 e at most, in perchlorates, where our DFT code's match a calculation with all the electrons."}, "notes": ["Sites are numbered by element in the order of the structure's list, and are given only where an element's atoms differ by 0.05 e or more.", "A Bader charge is not an oxidation state: in a salt it's usually smaller, and in an alloy it also counts how the atoms share the space.", "Our own script averages the atoms' charges, and gives any maximum of the density on a bond between two like atoms of a non-metal or metalloid to those atoms.", "The values leave out spin–orbit coupling.", "The remaining notes are on the crystal's structure and ground state.", "A partly filled 5f shell has several states in r²SCAN, and a calculation can end in one that is up to 0.1 eV per atom above the lowest, with another gap and another ranking of the magnetic orders.", "r²SCAN+rVV10 can choose the wrong magnetic order, or give one to a crystal that really has none."], "caution": "The crystal's structure or ground state is in some doubt; see the notes after the results.", "values": {"mean_charges_e": {"Cu": 0.12, "Pu": 1.52, "Ge": 0.53, "Te": -0.72}, "charges_of_unlike_sites_e": {"Te1": -0.83, "Te2": -0.71, "Te3": -0.63}, "mean_basin_volumes_Å3": {"Cu": 14.2, "Pu": 23.1, "Ge": 19.1, "Te": 35.8}}, "structure": {"cell": {"a": 8.833, "b": 4.141, "c": 9.135, "beta": 101.55}, "sites": [["Cu", "2e", 0.0668, 0.25, 0.0636], ["Pu", "2e", 0.1639, 0.25, 0.7343], ["Ge", "2e", 0.6516, 0.25, 0.6462], ["Te", "2e", 0.1125, 0.25, 0.3639], ["Te", "2e", 0.5801, 0.25, 0.3295], ["Te", "2e", 0.7639, 0.25, 0.9907]], "relaxed_in": "r²SCAN+rVV10", "starting_structure": "a calculated one from the Alexandria database"}, "ground_state": {"method": "r²SCAN+rVV10", "program": "our DFT code", "energy_above_hull_meV_per_atom": 72, "magnetic_order": "antiferromagnetic"}, "notes_on_the_results": {"notes": ["The remaining notes are on the crystal's structure and ground state.", "The ground state's moments on plutonium are the spins alone, without the orbital moments that spin–orbit coupling brings. The real moments on plutonium, and their order, may be quite different, or they may vanish.", "The ground state's band edges weren't searched for again with spin–orbit coupling, so its gap with that may be too wide.", "In r²SCAN+rVV10, a gap as narrow as this crystal's is often half the real one, or less."]}, "run_times": {"this_property": ["Our DFT code, r²SCAN+rVV10 single point with Bader charges (24 atoms, 56 k-points, spin-polarised): 8.7 min on 16 vCPUs (Intel Xeon)."]}}